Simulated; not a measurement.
{"material": "amorphous SiO₂/largely crystalline HfO₂ with an oxide layer of 75% Sc and 25% Y", "family": "dipole layers between amorphous silica and largely crystalline hafnia", "design": {"dopant": "Y", "codopant": "Sc", "share": 75}, "added_cations_1e14_per_cm2": {"Sc": 5.44, "Y": 1.81}, "method": "Learned potentials made this structure. NEP89 quenched the two films, and PET-MAD relaxed them, and then, with every mass set to 25 u, melted the middle of the stack at 5000 K, held it at 3200 K for 4.5 ps, cooled it to 1400 K in 9 ps and then to 100 K, and relaxed it. r²SCAN at 500 eV (PAW, Γ point, dipole correction) then relaxed it for up to 12 steps, towards 0.12 eV/Å. Atoms tagged 0 stayed where the potentials put them, and those tagged 2 moved as one body. The undoped stacks' and crystalline oxides' values were calculated beforehand in the DFT code, with the same PAW files. A threshold shift is the vacuum step of a blank, which is the same stack with a layer of HfO₂, less this stack's.", "check_against_measurements": "This method missed its check: for six elements, differences between mean shifts were 0.32 V off, where 0.25 was allowed and predicting no change gives 0.44. That supports a large change's direction, and not its size. The other quantities are unchecked. Measured with Sc alone, in other stacks: −0.05 V for a whole film of its oxide, with fixed charge taken out (Adachi et al., ECS Transactions 11(4), 157, 2007). Measured with Y alone, in other stacks: −0.14 V for 0.1 nm of its oxide, and −0.22 V for 0.7 nm (Zheng et al., IEEE Transactions on Electron Devices, 2022).", "limits": "There is no silicon channel, gate metal or fixed charge, and the layer was put at the interface by hand. The potentials have no explicit long-range electrostatics. PET-MAD's energies favour large dipoles more than r²SCAN's do, so it probably exaggerates differences between layers. The slab's free faces can set its gap. The melt's height is fixed by an assumed volume for each oxide, which the added thickness mostly repeats.", "note": "This is one small glass. Its step scatters from glass to glass by 0.6 to 1.2 V, depending on the layer, so only the mean of many is a prediction. A state's shares are as the DFT code divides it among the atoms, and another division would give other shares.", "zero_of_the_shifts": "The blank only adds HfO₂ to HfO₂, which should shift nothing, yet its vacuum step lies 0.26 ± 0.05 V from that of the stack with no layer, for an unknown cause. So the zero of these shifts is unsure by about that much, and those from the blank were mostly more negative than the measured ones. This layer's mean shift is negative from the blank and positive from the stack with no layer, so the calculation doesn't show which way it moves a threshold.", "threshold_shift_of_all_cells_V": {"mean": -0.136, "standard_error": 0.066, "cells": 128, "mean_from_the_stack_with_no_layer": 0.129}, "r2SCAN": {"vacuum_step_hafnia_less_silica_eV": 0.073, "slab_gap_eV": 3.562, "highest_filled_state_shares": {"O": 0.95, "Si": 0.0, "Hf": 0.04, "Y": 0.0, "Sc": 0.01}, "lowest_empty_state_shares": {"O": 0.35, "Si": 0.12, "Hf": 0.01, "Y": 0.0, "Sc": 0.53}, "threshold_shift_V": -1.598, "largest_force_left_eV_per_angstrom": 0.109, "dopants": {"Sc": {"effective_coordination_number": 4.72, "oxygen_bond_angstrom": 2.046, "share_of_its_oxygens_on_Si": 0.42, "share_of_its_oxygens_on_Hf": 0.65}, "Y": {"effective_coordination_number": 5.38, "oxygen_bond_angstrom": 2.239, "share_of_its_oxygens_on_Si": 0.09, "share_of_its_oxygens_on_Hf": 0.82}}, "Si_O_Si_bridges": 42, "oxygens_on_one_Si": 12, "O_O_bonds": 0}, "structure_from_the_learned_potentials": {"cell_angstrom": [10.5, 10.5, 29.0], "elements": "O Si Si O O O Si O O O O Si O Si Si O Si Si O O O Si Si O O O O O O O O O Si O O O Si Si O O O Si O O O O Si O Si O Si O O O O Si O O Si Si O O Si Si O O Si O Si O O O Hf O O Hf O O Hf O O O Hf Hf Hf O O Hf O O Hf O O Hf O O O Hf O O O O O O Hf Hf O O O O O O O O O O O Hf Hf O O O O O O Hf Hf O O Hf O O Hf Hf Hf O O O O Hf O Hf Hf Hf O O O Y O Y O Sc Sc O Sc Sc O O O O O Sc Sc O", "tags": "11011110011110101111101110110111100101000000001100000110011111001001000012212211222112212211122211111112211121121222122111212212221122222111122111111111111111111111", "positions_angstrom": [[1.508, 2.484, 9.822], [1.835, 8.134, 9.479], [0.545, 3.571, 8.939], [8.177, 5.156, 12.046], [10.255, 3.976, 10.333], [8.139, 2.662, 12.492], [1.91, 4.075, 13.25], [4.433, 6.752, 5.352], [5.133, 9.379, 5.848], [8.534, 9.577, 10.677], [4.852, 5.521, 9.655], [8.6, 6.532, 11.346], [8.864, 0.722, 14.216], [8.955, 9.348, 6.989], [7.116, 9.09, 11.353], [5.259, 4.156, 5.408], [0.381, 8.268, 12.046], [10.163, 10.224, 14.348], [5.342, 3.297, 16.257], [4.876, 1.445, 10.284], [7.276, 7.474, 11.503], [8.358, 6.497, 8.242], [3.297, 8.639, 11.855], [1.132, 5.238, 13.979], [0.7, 3.6, 16.46], [4.256, 7.725, 7.79], [8.912, 6.471, 9.749], [9.892, 7.006, 12.166], [6.817, 6.023, 8.166], [2.973, 4.392, 12.058], [0.987, 0.615, 14.468], [5.997, 9.517, 10.242], [5.915, 0.485, 9.523], [9.848, 2.943, 7.965], [9.446, 10.3, 8.203], [3.591, 10.172, 12.259], [4.066, 5.213, 5.786], [0.287, 2.565, 11.028], [5.896, 3.523, 7.818], [5.955, 1.586, 5.893], [10.474, 4.151, 5.675], [6.244, 3.152, 6.272], [1.408, 8.662, 8.026], [2.59, 8.597, 5.785], [10.284, 9.016, 6.063], [8.441, 7.936, 7.562], [7.31, 3.846, 11.692], [9.89, 1.281, 10.593], [6.064, 0.06, 6.506], [7.864, 3.404, 6.086], [1.165, 8.214, 6.493], [2.559, 4.74, 5.338], [1.379, 4.453, 7.842], [7.454, 1.086, 9.468], [1.034, 2.775, 12.456], [1.242, 4.994, 6.29], [0.971, 6.608, 6.321], [2.449, 6.592, 9.331], [7.948, 2.034, 14.055], [8.884, 0.322, 9.689], [6.677, 9.679, 12.764], [7.033, 4.045, 10.057], [9.262, 3.897, 6.75], [3.867, 6.323, 8.579], [3.086, 8.836, 10.23], [5.434, 0.229, 8.006], [4.122, 8.143, 6.191], [0.55, 8.425, 10.41], [6.134, 4.733, 8.88], [9.126, 5.378, 7.392], [7.634, 10.082, 6.349], [3.843, 5.244, 7.385], [4.172, 2.662, 18.144], [5.534, 7.77, 21.845], [5.533, 10.493, 21.651], [4.912, 3.372, 14.325], [9.033, 7.769, 21.843], [7.285, 5.283, 23.606], [6.889, 7.66, 17.941], [3.361, 1.479, 16.61], [9.036, 10.493, 21.652], [0.283, 2.843, 23.656], [9.033, 3.99, 23.233], [9.224, 5.554, 19.447], [4.312, 10.242, 16.923], [3.782, 5.284, 23.606], [9.032, 2.519, 21.843], [2.17, 4.539, 19.658], [3.783, 8.092, 23.658], [7.283, 2.842, 23.662], [8.935, 0.166, 19.488], [0.771, 1.025, 17.311], [3.666, 6.293, 20.0], [9.035, 9.24, 23.235], [0.284, 8.092, 23.658], [0.284, 0.034, 23.609], [5.449, 6.278, 17.974], [10.387, 2.766, 18.073], [3.957, 3.669, 20.001], [10.021, 9.161, 15.584], [7.261, 6.223, 19.936], [0.063, 9.455, 18.864], [5.768, 1.072, 17.664], [0.282, 5.284, 23.606], [2.034, 3.99, 23.233], [10.4, 8.232, 17.298], [2.973, 4.804, 17.796], [2.061, 2.576, 18.778], [7.283, 0.032, 23.608], [3.857, 0.853, 19.395], [4.42, 7.568, 12.331], [9.035, 5.243, 21.649], [6.045, 3.512, 18.682], [2.034, 10.492, 21.651], [5.534, 5.244, 21.65], [5.534, 2.519, 21.846], [7.279, 1.197, 20.101], [5.534, 3.99, 23.233], [7.283, 6.655, 22.133], [8.914, 7.046, 17.94], [6.339, 1.727, 14.153], [2.591, 9.423, 17.724], [2.034, 2.518, 21.844], [0.139, 1.301, 19.964], [3.784, 2.843, 23.659], [3.783, 1.403, 22.134], [5.421, 5.156, 19.607], [7.284, 8.091, 23.66], [2.033, 5.243, 21.65], [2.034, 9.239, 23.234], [0.332, 6.529, 20.028], [5.128, 8.896, 18.248], [0.283, 6.654, 22.132], [5.534, 9.24, 23.235], [0.282, 1.404, 22.133], [2.033, 7.77, 21.842], [3.783, 0.034, 23.61], [8.652, 4.064, 18.022], [1.173, 6.793, 17.162], [1.76, 0.434, 18.943], [6.762, 7.838, 16.053], [7.283, 1.404, 22.135], [3.783, 6.655, 22.132], [7.26, 2.767, 17.197], [1.922, 8.052, 12.52], [0.168, 4.061, 19.591], [3.441, 6.791, 15.848], [3.359, 7.229, 17.957], [4.942, 5.358, 13.966], [5.121, 7.398, 14.754], [8.11, 3.005, 15.339], [4.571, 5.518, 12.025], [5.183, 0.198, 13.507], [2.772, 3.485, 14.585], [1.912, 5.33, 15.919], [5.816, 10.466, 19.533], [10.239, 9.454, 12.9], [8.709, 1.455, 17.889], [4.613, 9.629, 15.084], [5.814, 3.86, 12.274], [4.077, 1.919, 13.124], [3.338, 1.586, 11.424], [1.628, 1.933, 15.707], [7.543, 9.278, 19.073]]}, "structure_after_r2SCAN": {"cell_angstrom": [10.5, 10.5, 29.0], "elements": "O Si Si O O O Si O O O O Si O Si Si O Si Si O O O Si Si O O O O O O O O O Si O O O Si Si O O O Si O O O O Si O Si O Si O O O O Si O O Si Si O O Si Si O O Si O Si O O O Hf O O Hf O O Hf O O O Hf Hf Hf O O Hf O O Hf O O Hf O O O Hf O O O O O O Hf Hf O O O O O O O O O O O Hf Hf O O O O O O Hf Hf O O Hf O O Hf Hf Hf O O O O Hf O Hf Hf Hf O O O Y O Y O Sc Sc O Sc Sc O O O O O Sc Sc O", "tags": "11011110011110101111101110110111100101000000001100000110011111001001000012212211222112212211122211111112211121121222122111212212221122222111122111111111111111111111", "positions_angstrom": [[1.486, 2.505, 9.84], [1.8, 8.142, 9.479], [0.545, 3.571, 8.939], [8.164, 5.232, 12.019], [10.214, 4.009, 10.286], [8.111, 2.721, 12.358], [1.887, 4.342, 12.995], [4.433, 6.752, 5.352], [5.133, 9.379, 5.848], [8.478, 9.614, 10.664], [4.861, 5.526, 9.634], [8.559, 6.615, 11.328], [8.826, 0.896, 14.159], [8.955, 9.348, 6.989], [7.052, 9.137, 11.342], [5.259, 4.156, 5.408], [0.318, 8.388, 12.032], [10.156, 10.427, 14.263], [5.323, 3.715, 15.999], [4.911, 1.609, 10.206], [7.185, 7.507, 11.406], [8.358, 6.497, 8.242], [3.23, 8.848, 11.765], [1.136, 5.582, 13.601], [0.625, 4.026, 16.11], [4.256, 7.725, 7.79], [8.918, 6.505, 9.743], [9.789, 7.159, 12.184], [6.817, 6.023, 8.166], [2.963, 4.512, 11.785], [0.969, 0.838, 14.239], [5.945, 9.63, 10.253], [5.912, 0.575, 9.504], [9.848, 2.943, 7.965], [9.446, 10.3, 8.203], [3.536, 10.392, 12.084], [4.066, 5.213, 5.786], [0.214, 2.619, 11.033], [5.896, 3.523, 7.818], [5.955, 1.586, 5.893], [10.474, 4.151, 5.675], [6.244, 3.152, 6.272], [1.408, 8.662, 8.026], [2.59, 8.597, 5.785], [10.284, 9.016, 6.063], [8.441, 7.936, 7.562], [7.296, 3.939, 11.63], [9.877, 1.303, 10.582], [6.064, 0.06, 6.506], [7.864, 3.404, 6.086], [1.165, 8.214, 6.493], [2.559, 4.74, 5.338], [1.379, 4.453, 7.842], [7.462, 1.133, 9.415], [0.965, 2.975, 12.418], [1.242, 4.994, 6.29], [0.971, 6.608, 6.321], [2.466, 6.611, 9.354], [7.898, 2.189, 13.955], [8.867, 0.344, 9.677], [6.6, 9.682, 12.764], [7.088, 4.068, 9.997], [9.262, 3.897, 6.75], [3.867, 6.323, 8.579], [3.016, 8.948, 10.143], [5.434, 0.229, 8.006], [4.122, 8.143, 6.191], [0.496, 8.42, 10.383], [6.134, 4.733, 8.88], [9.126, 5.378, 7.392], [7.634, 10.082, 6.349], [3.843, 5.244, 7.385], [4.026, 3.182, 17.791], [5.363, 8.388, 21.422], [5.361, 11.112, 21.228], [4.86, 3.611, 14.123], [8.862, 8.388, 21.42], [7.114, 5.902, 23.183], [6.815, 8.158, 17.583], [3.302, 1.969, 16.215], [8.865, 11.111, 21.229], [0.112, 3.461, 23.233], [8.862, 4.609, 22.81], [9.063, 6.043, 19.083], [4.15, 10.712, 16.636], [3.611, 5.902, 23.183], [8.86, 3.137, 21.42], [2.088, 5.054, 19.263], [3.611, 8.71, 23.235], [7.112, 3.46, 23.238], [8.813, 0.658, 19.119], [0.693, 1.49, 17.007], [3.505, 6.81, 19.545], [8.864, 9.858, 22.812], [0.113, 8.71, 23.234], [0.113, 0.653, 23.185], [5.374, 6.754, 17.512], [10.289, 3.248, 17.743], [3.809, 4.171, 19.698], [10.096, 9.421, 15.544], [7.088, 6.768, 19.519], [-0.01, 9.968, 18.692], [5.677, 1.488, 17.32], [0.111, 5.903, 23.183], [1.863, 4.608, 22.81], [10.453, 8.541, 17.282], [3.073, 5.11, 17.394], [1.936, 3.069, 18.452], [7.112, 0.651, 23.185], [3.717, 1.308, 18.993], [4.369, 7.777, 12.183], [8.864, 5.862, 21.226], [5.899, 3.976, 18.4], [1.863, 11.111, 21.228], [5.363, 5.862, 21.227], [5.363, 3.137, 21.422], [7.144, 1.75, 19.672], [5.363, 4.609, 22.81], [7.112, 7.273, 21.709], [8.802, 7.47, 17.562], [6.286, 1.898, 14.023], [2.425, 9.864, 17.425], [1.863, 3.136, 21.42], [-0.03, 1.9, 19.575], [3.612, 3.461, 23.236], [3.612, 2.022, 21.711], [5.28, 5.67, 19.19], [7.113, 8.71, 23.237], [1.861, 5.862, 21.227], [1.863, 9.858, 22.811], [0.063, 7.222, 19.584], [5.016, 9.349, 17.9], [0.111, 7.272, 21.709], [5.363, 9.858, 22.812], [0.111, 2.022, 21.71], [1.862, 8.388, 21.418], [3.612, 0.652, 23.186], [8.512, 4.488, 17.738], [1.194, 7.052, 17.024], [1.63, 0.914, 18.682], [6.768, 8.343, 15.704], [7.111, 2.022, 21.711], [3.612, 7.273, 21.709], [7.144, 3.147, 16.983], [1.877, 8.277, 12.479], [0.093, 4.66, 19.187], [3.325, 7.153, 15.441], [3.325, 7.72, 17.522], [4.916, 5.611, 13.766], [5.148, 7.694, 14.51], [8.04, 3.293, 15.109], [4.541, 5.738, 11.88], [5.131, 0.397, 13.341], [2.74, 3.846, 14.344], [1.878, 5.7, 15.588], [5.706, 10.95, 19.164], [10.16, 9.596, 12.841], [8.658, 1.871, 17.506], [4.46, 9.9, 14.883], [5.787, 4.016, 12.158], [4.0, 2.114, 13.001], [3.313, 1.823, 11.284], [1.512, 2.305, 15.389], [7.431, 9.765, 18.739]]}, "run_times": ["melt and quench of 2 cells with the learned potential PET-MAD, 64 runs (164 atoms): 3,015 to 5,520 s each on 4 vCPUs (AMD EPYC, Intel Xeon).", "r²SCAN relaxation, 128 runs (164 atoms): 101 to 997 s each on 16 vCPUs (AMD EPYC, Intel Xeon).", "HSE06 single point, 4 runs (164 atoms): 421 to 898 s each on 16 vCPUs (AMD EPYC, Intel Xeon)."]}